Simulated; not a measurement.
{"film": "amorphous Ga–Zn oxide (Ga:Zn = 1:2)", "defect": "an oxygen vacancy", "method": "Plane-wave PAW DFT in VASP 6.6.1, with the potentials In_d, Ga_d_GW, Zn, O and H, at 450 eV, in a periodic amorphous cell of about 72 metal atoms, made self-consistent at the one k-point (¼, ¼, ¼). Each run begins with a rough one in PBEsol, which in a charged cell gives a BRMIX warning, as it starts from neutral atoms. Every run is a single point at a structure that r²SCAN relaxed in our DFT code, in a cell that a learned potential had quenched. A defect's structure is a minimum from a search about one site. It needn't be the lowest there, nor its charge the stable one. The cell has one defect for about 100 O, and a uniform background cancels any charge. Its O are matched to the perfect film's by the least movement, which also names any vacant site, and a distance from the defect is from the nearest of that site and its H. r²SCAN and LAK are meta-GGAs, and HSE06 is a screened hybrid. A shift is a core electron's binding energy, as XPS sees it, less its element's mean in the perfect cell. An initial-state shift has no hole, and is that of the depth of r²SCAN's 1s level, for the metals too. A shift with the hole comes from the cost in total energy of taking an electron from one atom's O 1s, In 3d, Ga 2p or Zn 2p shell and out of the cell, while the valence electrons relax, without spin, and the atoms and the other core electrons are held. That cost less the 1s level's depth is set against its mean over eight O, or two atoms of that metal, drawn at random from the perfect cell, and the difference is added to the initial-state shift. A defect's cell is aligned with the perfect one on the levels of the half of the atoms that lie furthest from the defect. The atoms described are any hydroxyl's O, the nearest metal to any H on metal and, where electrons are trapped, the nearby metal or pair of metals whose spheres gain most s electrons in r²SCAN. Beside an H, those must also match the metals that hold the electrons in our DFT code. If that leaves no O or no metal, the most changed one is added, which is that within 4 Å whose 1s level the defect moves most, up or down. In, Ga and Zn count as bonded to O within 2.65, 2.35 and 2.5 Å, and to H within 2.45, 2.2 and 2.25, and H to O within 1.3.", "film's_making": "The film is modelled by 7 cubic, periodic and stoichiometric cells of 156 atoms, with no surface and no hydrogen of their own. A learned potential cooled each from a melt, at 30 K/ps from 1,900 to 700 K, at no pressure. Most compositions were cooled more slowly, but those like this one then tend to crystallise. 1 more of this film's cells was dropped for beginning to crystallise. r²SCAN relaxed the cells to zero pressure, though a cube keeps a shear stress of about 1 GPa, and aged them: it put a vacancy (neutral, and +2) or a proton at each O, or a hydride beside each metal atom, relaxed, undid that and relaxed again, and kept any form that was over 0.04 eV lower with no O–O or metal–metal bond. A wider search can still find lower ones. A sputtered or ALD film isn't made so, and its structure may differ.", "known_errors": "An initial-state shift can have the wrong sign beside a defect: in our first 450 or so defects, r²SCAN's hole added 0.4 to 1.0 eV at a hydroxyl, and took 0.3 to 1.0 eV from a metal with trapped electrons, 0.2 ± 0.1 from a hydride's metal and 0.1 ± 0.2 from an O beside a vacancy. Beside a charged defect that was alone, with no free carriers, the shifts would be roughly 0.2 eV higher for each positive charge and lower for each negative one, which can be 100% of them, and that isn't added. The few drawn atoms leave the zero of the shifts with a hole unsure by about 0.04 eV, or 8% of a shift of 0.5 eV. In five defects' cells, a cutoff of 600 eV or four k-points moved r²SCAN's shifts by at most 0.01 eV, or 2% of their mean size. Between gases, such shifts were within about 5% of those of PySCF with all electrons, though each metal had only two or three gases. No larger cell was tried, and no second code has repeated a film.", "lab_check": "Against hydroxyls' measured O 1s shifts in eight crystalline hydroxides and oxyhydroxides, r²SCAN's were 14% (0.16 eV) off on average, mostly too small, which passes our bar of 25%. LAK's and HSE06's were 12% off. In amorphous InGaZnO₄, ZnGa₂O₄ and ZnAl₂O₄, seven separations of O 1s from a metal's line, less the same in that metal's own oxide, were 92% (0.23 eV) off in r²SCAN, which misses that bar, though the sources themselves scatter by 0.1 to 0.3 eV. The shifts of metal–metal bonds in GaSe and InSe had the right sign and were 33% too small, but are too few for a test. No shift at a vacancy or a hydride was checked.", "series": "XPS shifts: oxygen vacancies in amorphous Ga–Zn oxide (Ga:Zn = 1:2)", "cell": {"name": "cell 2, site 134", "atoms_with_no_defect": "Ga24 Zn48 O84", "side_Å": 12.45, "film's_density_g/cm³": 5.14}, "charge": "+2", "metals_about_the_vacant_site_in_the_perfect_film": "Zn4", "atoms_within_4_Å_of_the_defect_or_described_below,_by_their_numbers_in_this_cell,_xyz_in_Å": "the vacant site: 0.00 0.00 0.00; Zn 24: 0.97 1.84 0.40; O 136: 0.26 -1.94 1.20; O 111: -0.64 1.58 1.59; Zn 63: 0.48 -2.18 -0.75; Zn 46: -1.47 1.85 -0.82; O 82: 2.00 1.36 -1.27; Zn 64: 1.55 -0.90 2.24; O 74: -0.57 -1.78 -2.35; Ga 1: 2.92 -0.19 -0.81; O 105: -0.71 1.57 -2.59; O 137: 2.98 -0.70 0.97; O 78: 2.22 -1.61 -1.75; O 103: -0.32 3.28 -0.23; Zn 66: -1.59 -2.42 1.67; Zn 48: -1.44 -0.17 -3.09; O 114: 1.44 0.84 3.18; Ga 7: -0.35 1.27 3.43; O 127: -3.29 1.62 -0.47; Zn 35: 1.24 1.55 -3.12; O 144: 2.62 2.58 0.99; Ga 5: -0.90 3.48 1.56; O 109: -3.19 -1.33 1.90", "about_this_form": ["The film doesn't go back once this defect is undone, so its changes include a lasting rearrangement."], "atoms": [{"line": "O 1s of atom 82", "is": "the most changed O within 4 Å", "neighbours_(and_how_many_O_each_metal_has)": "Ga at 1.86 Å (4 O), Zn at 2.01 Å (4 O), Zn at 2.01 Å (4 O), Zn at 2.18 Å (4 O)", "from_the_defect_Å": 2.73, "in_the_perfect_film": "Ga at 1.87 Å (4 O), Zn at 1.98 Å (4 O), Zn at 2.00 Å (4 O), Zn at 2.09 Å (4 O)", "moved_from_there_Å": 0.32, "initial-state_shift_in_r²SCAN_eV": 0.29, "of_which_the_change_from_the_perfect_film_eV": 0.39, "shift_with_the_hole_eV": {"r²SCAN": 0.24, "LAK": 0.23, "HSE06": 0.25}}, {"line": "Zn 2p of atom 46", "is": "the most changed metal within 4 Å", "neighbours": "O at 1.86, 1.92 and 1.95 Å; nearest metal Zn at 2.73 Å", "from_the_defect_Å": 2.51, "in_the_perfect_film": "O at 1.91, 1.95, 2.02 and 2.07 Å; nearest metal Zn at 2.65 Å", "moved_from_there_Å": 0.61, "initial-state_shift_in_r²SCAN_eV": 0.84, "of_which_the_change_from_the_perfect_film_eV": 0.89, "shift_with_the_hole_eV": {"r²SCAN": 0.65, "LAK": 0.64, "HSE06": 0.7}}], "other_atoms_within_4_Å": {"columns": "the atom (and its neighbours), its distance from the defect in Å, its initial-state shift in r²SCAN, and the change in that from the perfect film, in eV", "rows": ["Zn 24 (4 O) 2.12 0.51 0.43", "O 136 (Zn4) 2.30 0.09 -0.03", "O 111 (Ga2Zn) 2.34 0.16 0.39", "Zn 63 (4 O) 2.36 0.18 0.35", "Zn 64 (4 O) 2.87 0.03 0.30", "O 74 (Zn4) 3.01 -0.13 0.27", "Ga 1 (4 O) 3.03 -0.24 0.11", "O 105 (Zn4) 3.11 0.36 0.26", "O 137 (GaZn2) 3.21 -0.40 0.12", "O 78 (GaZn3) 3.25 -0.11 0.33", "O 103 (GaZn3) 3.30 0.20 0.03", "Zn 66 (4 O) 3.34 -0.33 -0.09", "Zn 48 (4 O) 3.41 -0.12 0.18", "O 114 (Ga2Zn2, was GaZn2) 3.59 0.14 0.35", "Ga 7 (4 O) 3.68 0.01 0.61", "O 127 (GaZn2) 3.70 0.28 0.18", "Zn 35 (4 O) 3.70 -0.16 0.15", "O 144 (GaZn2) 3.81 -0.45 -0.07", "Ga 5 (4 O) 3.92 -0.14 0.23", "O 109 (GaZn3, was GaZn2) 3.94 -0.08 0.35"]}, "initial-state_shifts_in_r²SCAN_of_the_cell's_83_O": {"mean_change_from_the_perfect_film_of_the_12_within_4_Å_eV": 0.21, "greatest_eV": {"here": 0.92, "at_the_same_sites_in_the_perfect_film": 0.9}, "number_over_+0.8_eV": {"here": 2, "at_the_same_sites_in_the_perfect_film": 3}}, "rough_addition_to_the_shifts_beside_the_defect_if_it_were_alone,_with_no_background_or_free_carriers,_as_a_point_charge_in_the_film's_calculated_static_permittivity_eV": 0.51, "mean_seconds_for_one_hole_on_16_vCPUs,_with_the_last_two_starting_from_r²SCAN's_orbitals": {"the start in PBEsol": 279, "r²SCAN": 386, "LAK": 696, "HSE06": 2620}, "run_times": ["r²SCAN ground state, with core levels and field gradients, in VASP, 2 runs (155 to 156 atoms): 423 to 499 s each on 16 vCPUs (Intel Xeon).", "single points with a core hole in r²SCAN, then LAK, then HSE06, in VASP, 2 runs (155 atoms): 2,838 to 5,126 s each on 16 vCPUs (Intel Xeon).", "LAK ground state, with core levels and field gradients, in VASP (155 atoms): 359 s on 16 vCPUs (Intel Xeon).", "HSE06 ground state, with core levels and field gradients, in VASP (155 atoms): 3,482 s on 16 vCPUs (AMD EPYC)."]}